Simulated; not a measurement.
{"material": "amorphous Mg₀.₉Nb₀.₁O₁.₁₅ on Si₃Ge", "family": "amorphous insulators on silicon, germanium and other cubic channels", "design": {"channel": "Si3Ge", "host": "Mg", "guest": "Nb", "share": 0.1, "nitrogen": 0}, "what": "one periodic stack of amorphous Mg₀.₉Nb₀.₁O₁.₁₅ and Si₃Ge(001), with two interfaces", "formula": "Mg59Nb6Ge24O90Si64", "method": "A stack is periodic, with two abrupt interfaces on Si₃Ge(001), and has no native oxide, interlayer, hydrogen or fixed charge. The insulator has just enough extra anions to take the electrons of the faces' cut bonds. The channel is an unstrained, ordered cell of eight atoms, and not a random alloy. The insulator was melted and quenched between the faces by the learned potential PET-MAD, with every mass set to 25 u, under restraints that keep the channel whole, its back bonds free of anions, the anions apart and the film unpolarised. Then r²SCAN relaxed it for up to about eight steps at one k-point, with the channel's inner planes held, and lined up the two sides by the potentials at their atoms. The insulator's edges are medians over 6 cells of the glass alone, which PET-MAD quenched and r²SCAN relaxed. They are from PBE0 with 1/ε∞ of exact exchange, in one snapshot of PET-MAD's zero-point and 300 K vibrations. The channel's edges are HSE06's at r²SCAN's lattice, with the valence edge raised as spin–orbit coupling raises r²SCAN's. The code is our DFT code, but for the channel's lattice and spin–orbit shift and the glass's ε∞, which are VASP's.", "check_against_measurements": {"summary": "This method failed its check, against internal photoemission from one group on 12 channels and photoemission from seven groups on silicon. Between channels, a change in the insulator's conduction edge over the channel's valence edge was 0.68 eV off (root mean square), where 0.5 was allowed and predicting no change gives 0.70. A change of insulator was 0.69 eV off for electrons, against 0.64, and 0.87 for holes, against 0.92. Without silica, both were about twice as far off as predicting no change. Against internal photoemission, the conduction edges of insulators other than silica lay 0.5 eV too low on silicon, on average, and 0.5 eV too high on germanium. Barriers for holes were 0.7 eV too high on average, and Al₂O₃'s and HfO₂'s on silicon 0.9 to 2.3 eV too high. Nine of the alloy channels weren't compared, SiGe among them. The channel's gap, which the barrier for electrons subtracts, is unchecked, as are the density, the permittivity and the bonds.", "properties": {}}, "caveats": ["The potential feels no long-range field, and it sets where the ions near the interface end up, and so the interface's dipole. Melting eight pairs again in r²SCAN moved their mean barriers by up to 0.7 eV, and the standard errors leave that out.", "A stack has a gap if r²SCAN gives it over 0.3 eV at its one k-point. The others are averaged in, and the mean is unsound if they are the majority.", "By our own rule, a cell is partly crystallised if its cations' strongest Bragg peak is over half a perfect crystal's. Glassy ones have 0.15 to 0.4 of it, and some lie between.", "The hybrid's gaps of these glasses can miss those of real films by about 2 eV either way. Silica's is 9.9 eV against a measured 8.9 (Afanas'ev and Stesmans, 2000)."], "against_photoemission": "This very pair wasn't compared. In the check's MgO on Si, the insulator's conduction edge over the channel's valence edge is 0.80 eV below one group's measured value, and the barrier for holes is 0.31 eV above what follows from that group's gap of the insulator. This design may miss by another amount.", "this_stack": {"electron_barrier_ev": 1.369, "hole_barrier_ev": 3.471, "r2scan_gap_at_one_k_point_ev": 1.216}, "mean_of_all_stacks": {"electron_barrier_ev": 1.575, "hole_barrier_ev": 3.265, "percent_with_a_gap": 100.0}, "partly_crystallised": false, "strongest_bragg_peak_of_the_cations": 0.174, "mean_atom_of_the_channel_faces": {"bonds_to_insulator_anions": 2.062, "bonds_to_insulator_cations": 0.25, "bonds_along_the_face": 0.0, "share_with_under_four_bonds": 0.0}, "largest_force_left_ev_angstrom": 0.083, "quench_ps": 14.1, "structure_from_learned_potential": {"lattice_angstrom": [[10.99, 0.0, 0.0], [0.0, 10.99, 0.0], [0.0, 0.0, 31.887]], "sites_fractional": [["Si", 0.9857, 0.9907, 0.4291], ["Si", 0.2803, 0.2792, 0.4356], ["Si", 0.9838, 0.4792, 0.4296], ["Si", 0.2824, 0.7853, 0.4326], ["Si", 0.4798, 0.0017, 0.428], ["Si", 0.7766, 0.2672, 0.4336], ["Si", 0.4791, 0.4986, 0.4306], ["Si", 0.7792, 0.7741, 0.4323], ["Ge", 0.1315, 0.3723, 0.3903], ["Si", 0.3738, 0.1392, 0.3869], ["Ge", 0.1296, 0.8779, 0.3893], ["Si", 0.379, 0.6394, 0.3877], ["Ge", 0.6262, 0.378, 0.3926], ["Si", 0.8776, 0.1304, 0.388], ["Ge", 0.6259, 0.8779, 0.3913], ["Si", 0.8798, 0.6288, 0.3889], ["Si", 0.0036, 0.2516, 0.345], ["Ge", 0.2518, 0.0061, 0.3445], ["Si", 0.0045, 0.751, 0.3453], ["Ge", 0.2518, 0.5067, 0.3455], ["Si", 0.5055, 0.2546, 0.3452], ["Ge", 0.7508, 0.0035, 0.3452], ["Si", 0.5057, 0.7537, 0.3446], ["Ge", 0.7509, 0.5024, 0.346], ["Si", 0.1236, 0.1264, 0.3016], ["Si", 0.3764, 0.3736, 0.3016], ["Si", 0.1236, 0.6264, 0.3016], ["Si", 0.3764, 0.8736, 0.3016], ["Si", 0.6236, 0.1264, 0.3016], ["Si", 0.8764, 0.3736, 0.3016], ["Si", 0.6236, 0.6264, 0.3016], ["Si", 0.8764, 0.8736, 0.3016], ["Si", 0.9986, 0.0014, 0.2594], ["Si", 0.2514, 0.2486, 0.2594], ["Si", 0.9986, 0.5014, 0.2594], ["Si", 0.2514, 0.7486, 0.2594], ["Si", 0.4986, 0.0014, 0.2594], ["Si", 0.7514, 0.2486, 0.2594], ["Si", 0.4986, 0.5014, 0.2594], ["Si", 0.7514, 0.7486, 0.2594], ["Ge", 0.1236, 0.3736, 0.2164], ["Si", 0.3764, 0.1264, 0.2164], ["Ge", 0.1236, 0.8736, 0.2164], ["Si", 0.3764, 0.6264, 0.2164], ["Ge", 0.6236, 0.3736, 0.2164], ["Si", 0.8764, 0.1264, 0.2164], ["Ge", 0.6236, 0.8736, 0.2164], ["Si", 0.8764, 0.6264, 0.2164], ["Si", 0.9986, 0.2486, 0.1723], ["Ge", 0.2514, 0.0014, 0.1723], ["Si", 0.9986, 0.7486, 0.1723], ["Ge", 0.2514, 0.5014, 0.1723], ["Si", 0.4986, 0.2486, 0.1723], ["Ge", 0.7514, 0.0014, 0.1723], ["Si", 0.4986, 0.7486, 0.1723], ["Ge", 0.7514, 0.5014, 0.1723], ["Si", 0.1236, 0.1264, 0.1293], ["Si", 0.3764, 0.3736, 0.1293], ["Si", 0.1236, 0.6264, 0.1293], ["Si", 0.3764, 0.8736, 0.1293], ["Si", 0.6236, 0.1264, 0.1293], ["Si", 0.8764, 0.3736, 0.1293], ["Si", 0.6236, 0.6264, 0.1293], ["Si", 0.8764, 0.8736, 0.1293], ["Si", 0.0044, 0.997, 0.0868], ["Si", 0.2536, 0.2525, 0.0856], ["Si", 0.9987, 0.503, 0.0849], ["Si", 0.2502, 0.7529, 0.0854], ["Si", 0.4985, 0.9991, 0.0863], ["Si", 0.7566, 0.2466, 0.0878], ["Si", 0.4886, 0.5063, 0.0844], ["Si", 0.7534, 0.7475, 0.0886], ["Ge", 0.126, 0.3772, 0.0402], ["Si", 0.3818, 0.1303, 0.0428], ["Ge", 0.1079, 0.8567, 0.0411], ["Si", 0.3677, 0.6394, 0.0354], ["Ge", 0.6191, 0.3667, 0.0484], ["Si", 0.8927, 0.1325, 0.0441], ["Ge", 0.6203, 0.8583, 0.0452], ["Si", 0.8827, 0.6422, 0.0427], ["Si", 0.0361, 0.2277, 0.9955], ["Ge", 0.2407, 0.0033, 0.005], ["Si", 0.9663, 0.7345, 0.9783], ["Ge", 0.2058, 0.5367, 0.9898], ["Si", 0.5314, 0.2288, 0.9993], ["Ge", 0.7458, 0.0072, 0.0101], ["Si", 0.5342, 0.7202, 0.9928], ["Ge", 0.7369, 0.5088, 0.0086], ["O", 0.5487, 0.4562, 0.7907], ["Mg", 0.1376, 0.832, 0.9064], ["O", 0.2077, 0.5077, 0.8582], ["Mg", 0.8882, 0.4786, 0.8368], ["O", 0.053, 0.7744, 0.8503], ["O", 0.4609, 0.1271, 0.6308], ["Mg", 0.1581, 0.6092, 0.507], ["Mg", 0.1719, 0.4128, 0.8072], ["Mg", 0.7339, 0.254, 0.8424], ["Mg", 0.3989, 0.091, 0.6932], ["Mg", 0.6743, 0.9331, 0.5491], ["O", 0.4847, 0.3152, 0.5366], ["O", 0.8252, 0.8793, 0.8783], ["O", 0.0289, 0.8716, 0.7281], ["O", 0.2012, 0.6973, 0.7637], ["Mg", 0.3328, 0.3162, 0.6557], ["O", 0.9833, 0.2898, 0.6437], ["O", 0.6346, 0.6594, 0.6459], ["O", 0.6536, 0.1118, 0.5575], ["Mg", 0.211, 0.7437, 0.6308], ["O", 0.7856, 0.5445, 0.7392], ["O", 0.486, 0.3959, 0.6339], ["O", 0.3783, 0.6534, 0.8336], ["O", 0.7578, 0.6086, 0.833], ["Mg", 0.0732, 0.2441, 0.5921], ["O", 0.8374, 0.0617, 0.7193], ["Mg", 0.9413, 0.4488, 0.7502], ["O", 0.3133, 0.9039, 0.6135], ["Mg", 0.9266, 0.9747, 0.9209], ["Mg", 0.9103, 0.3778, 0.5105], ["O", 0.0243, 0.5703, 0.7081], ["O", 0.1833, 0.9992, 0.8021], ["Mg", 0.4299, 0.5916, 0.7804], ["O", 0.9252, 0.2597, 0.5561], ["O", 0.779, 0.9722, 0.9568], ["O", 0.5697, 0.0037, 0.7184], ["Mg", 0.4499, 0.8006, 0.5875], ["O", 0.8259, 0.5022, 0.5384], ["Mg", 0.5795, 0.2979, 0.6768], ["O", 0.2412, 0.1475, 0.6637], ["O", 0.5226, 0.8455, 0.5314], ["O", 0.8078, 0.7349, 0.5871], ["Mg", 0.1297, 0.3876, 0.9036], ["O", 0.6304, 0.1173, 0.9911], ["O", 0.8823, 0.3724, 0.4457], ["Mg", 0.2126, 0.0952, 0.9202], ["O", 0.3465, 0.0884, 0.5513], ["Mg", 0.4242, 0.3295, 0.7656], ["Mg", 0.457, 0.488, 0.5268], ["O", 0.0577, 0.6117, 0.9696], ["O", 0.9149, 0.0483, 0.8099], ["Mg", 0.7008, 0.4023, 0.7641], ["O", 0.4963, 0.5328, 0.8961], ["O", 0.3368, 0.9278, 0.7233], ["Mg", 0.9713, 0.8868, 0.5047], ["O", 0.2049, 0.2369, 0.8819], ["O", 0.6074, 0.5909, 0.9839], ["Mg", 0.6142, 0.5081, 0.8485], ["O", 0.8382, 0.7907, 0.7793], ["O", 0.858, 0.9631, 0.5435], ["Mg", 0.4976, 0.5662, 0.6195], ["Mg", 0.1872, 0.8805, 0.7539], ["Mg", 0.5899, 0.6899, 0.5092], ["O", 0.1391, 0.1253, 0.9813], ["O", 0.7771, 0.4376, 0.9594], ["O", 0.8313, 0.7566, 0.6828], ["O", 0.2402, 0.2335, 0.4803], ["O", 0.8452, 0.7012, 0.9497], ["O", 0.0168, 0.728, 0.5278], ["Mg", 0.8715, 0.7521, 0.8403], ["Mg", 0.9498, 0.9059, 0.6759], ["O", 0.5194, 0.0642, 0.4723], ["O", 0.0271, 0.0315, 0.4748], ["Mg", 0.991, 0.702, 0.5881], ["O", 0.1153, 0.0726, 0.5918], ["O", 0.4797, 0.9282, 0.8005], ["Mg", 0.7094, 0.6703, 0.7763], ["O", 0.1965, 0.4174, 0.6826], ["Mg", 0.3027, 0.2906, 0.5339], ["Mg", 0.1395, 0.6514, 0.8201], ["Mg", 0.6041, 0.431, 0.9321], ["O", 0.6016, 0.8923, 0.6108], ["O", 0.0177, 0.5218, 0.4777], ["Mg", 0.8247, 0.133, 0.5308], ["Mg", 0.2468, 0.5037, 0.5901], ["Mg", 0.7649, 0.5796, 0.6803], ["Nb", 0.3396, 0.5961, 0.8865], ["O", 0.7464, 0.7229, 0.4794], ["O", 0.3532, 0.6549, 0.6028], ["Mg", 0.8478, 0.2223, 0.6922], ["O", 0.7466, 0.2213, 0.4815], ["O", 0.5833, 0.9843, 0.8921], ["Mg", 0.8968, 0.95, 0.7604], ["Nb", 0.2862, 0.0684, 0.6061], ["Mg", 0.1094, 0.2568, 0.6884], ["Mg", 0.9404, 0.7141, 0.7348], ["Mg", 0.8852, 0.6304, 0.5048], ["Mg", 0.9677, 0.9699, 0.5933], ["O", 0.299, 0.7492, 0.9081], ["Mg", 0.5812, 0.1954, 0.5072], ["O", 0.8335, 0.4934, 0.6328], ["O", 0.0842, 0.0018, 0.893], ["O", 0.5201, 0.561, 0.4743], ["O", 0.525, 0.2823, 0.9525], ["O", 0.1324, 0.2454, 0.8022], ["O", 0.3016, 0.9715, 0.9548], ["Mg", 0.964, 0.2074, 0.7846], ["O", 0.2511, 0.4916, 0.9384], ["O", 0.2988, 0.4708, 0.7624], ["Mg", 0.5041, 0.0608, 0.841], ["O", 0.5381, 0.7955, 0.9492], ["O", 0.3768, 0.9006, 0.4477], ["O", 0.9817, 0.2877, 0.7289], ["O", 0.2741, 0.6665, 0.6844], ["O", 0.2418, 0.3103, 0.5943], ["Mg", 0.4237, 0.9074, 0.9149], ["Nb", 0.7363, 0.8027, 0.6339], ["O", 0.1019, 0.5844, 0.6106], ["O", 0.3818, 0.3894, 0.4418], ["O", 0.0298, 0.521, 0.797], ["Mg", 0.043, 0.9531, 0.8374], ["O", 0.5714, 0.5896, 0.5618], ["Nb", 0.1998, 0.567, 0.72], ["Mg", 0.0159, 0.4789, 0.6504], ["O", 0.8193, 0.9644, 0.634], ["Nb", 0.4852, 0.8823, 0.7476], ["O", 0.7008, 0.2382, 0.6337], ["O", 0.5413, 0.716, 0.7529], ["Mg", 0.7041, 0.8379, 0.9224], ["Nb", 0.248, 0.1392, 0.8324], ["O", 0.2384, 0.7299, 0.4754], ["Mg", 0.5356, 0.2618, 0.5927], ["Mg", 0.9098, 0.5411, 0.9359], ["O", 0.0249, 0.8499, 0.9545], ["Mg", 0.6597, 0.1036, 0.9287], ["O", 0.0425, 0.8363, 0.6255], ["O", 0.3406, 0.0381, 0.8721], ["O", 0.6567, 0.1206, 0.8117], ["O", 0.2757, 0.4879, 0.5304], ["Mg", 0.4084, 0.969, 0.5094], ["Mg", 0.8377, 0.3268, 0.6078], ["Mg", 0.8516, 0.3136, 0.9158], ["O", 0.3899, 0.2001, 0.8077], ["O", 0.4306, 0.2611, 0.7095], ["O", 0.7966, 0.1554, 0.892], ["O", 0.6951, 0.2793, 0.7221], ["Mg", 0.7375, 0.5652, 0.584], ["O", 0.8364, 0.3409, 0.8004], ["O", 0.9609, 0.4426, 0.89], ["Mg", 0.6518, 0.0687, 0.6225], ["Mg", 0.6849, 0.1158, 0.7491], ["Mg", 0.7687, 0.0204, 0.8483], ["O", 0.9973, 0.2892, 0.9521], ["O", 0.8865, 0.8763, 0.4439], ["O", 0.6983, 0.3844, 0.8804]]}, "structure_after_r2scan": {"lattice_angstrom": [[10.99, 0.0, 0.0], [0.0, 10.99, 0.0], [0.0, 0.0, 31.887]], "sites_fractional": [["Si", 0.978, 0.9863, 0.431], ["Si", 0.2751, 0.271, 0.4342], ["Si", 0.9771, 0.4758, 0.4294], ["Si", 0.2749, 0.7785, 0.4328], ["Si", 0.4753, 0.9939, 0.428], ["Si", 0.7706, 0.2632, 0.4328], ["Si", 0.4725, 0.49, 0.4301], ["Si", 0.774, 0.7671, 0.4328], ["Ge", 0.1262, 0.3695, 0.3906], ["Si", 0.3725, 0.1338, 0.3868], ["Ge", 0.1241, 0.8766, 0.3903], ["Si", 0.3752, 0.6349, 0.3882], ["Ge", 0.6213, 0.3739, 0.3922], ["Si", 0.8739, 0.1259, 0.3886], ["Ge", 0.6229, 0.8729, 0.3918], ["Si", 0.8756, 0.6254, 0.3887], ["Si", 0.0003, 0.2486, 0.345], ["Ge", 0.2491, 0.0024, 0.3444], ["Si", 0.0019, 0.7493, 0.3453], ["Ge", 0.2489, 0.5033, 0.3454], ["Si", 0.5021, 0.2507, 0.3446], ["Ge", 0.7481, 0.0001, 0.3451], ["Si", 0.5021, 0.75, 0.3446], ["Ge", 0.7485, 0.4994, 0.3455], ["Si", 0.1236, 0.1264, 0.3016], ["Si", 0.3764, 0.3736, 0.3016], ["Si", 0.1236, 0.6264, 0.3016], ["Si", 0.3764, 0.8736, 0.3016], ["Si", 0.6236, 0.1264, 0.3016], ["Si", 0.8764, 0.3736, 0.3016], ["Si", 0.6236, 0.6264, 0.3016], ["Si", 0.8764, 0.8736, 0.3016], ["Si", 0.9986, 0.0014, 0.2594], ["Si", 0.2514, 0.2486, 0.2594], ["Si", 0.9986, 0.5014, 0.2594], ["Si", 0.2514, 0.7486, 0.2594], ["Si", 0.4986, 0.0014, 0.2594], ["Si", 0.7514, 0.2486, 0.2594], ["Si", 0.4986, 0.5014, 0.2594], ["Si", 0.7514, 0.7486, 0.2594], ["Ge", 0.1236, 0.3736, 0.2164], ["Si", 0.3764, 0.1264, 0.2164], ["Ge", 0.1236, 0.8736, 0.2164], ["Si", 0.3764, 0.6264, 0.2164], ["Ge", 0.6236, 0.3736, 0.2164], ["Si", 0.8764, 0.1264, 0.2164], ["Ge", 0.6236, 0.8736, 0.2164], ["Si", 0.8764, 0.6264, 0.2164], ["Si", 0.9986, 0.2486, 0.1723], ["Ge", 0.2514, 0.0014, 0.1723], ["Si", 0.9986, 0.7486, 0.1723], ["Ge", 0.2514, 0.5014, 0.1723], ["Si", 0.4986, 0.2486, 0.1723], ["Ge", 0.7514, 0.0014, 0.1723], ["Si", 0.4986, 0.7486, 0.1723], ["Ge", 0.7514, 0.5014, 0.1723], ["Si", 0.1236, 0.1264, 0.1293], ["Si", 0.3764, 0.3736, 0.1293], ["Si", 0.1236, 0.6264, 0.1293], ["Si", 0.3764, 0.8736, 0.1293], ["Si", 0.6236, 0.1264, 0.1293], ["Si", 0.8764, 0.3736, 0.1293], ["Si", 0.6236, 0.6264, 0.1293], ["Si", 0.8764, 0.8736, 0.1293], ["Si", 0.0045, 0.9962, 0.087], ["Si", 0.2528, 0.2521, 0.0859], ["Si", 0.9985, 0.5021, 0.0855], ["Si", 0.2483, 0.7528, 0.0854], ["Si", 0.4977, 0.999, 0.0869], ["Si", 0.7552, 0.2466, 0.0878], ["Si", 0.4879, 0.5046, 0.0846], ["Si", 0.7525, 0.7464, 0.0889], ["Ge", 0.1207, 0.3716, 0.0408], ["Si", 0.3771, 0.1266, 0.0432], ["Ge", 0.1047, 0.8537, 0.0408], ["Si", 0.3634, 0.6355, 0.0357], ["Ge", 0.6138, 0.3621, 0.0481], ["Si", 0.8884, 0.1279, 0.0443], ["Ge", 0.6156, 0.8551, 0.0463], ["Si", 0.8778, 0.6354, 0.0434], ["Si", 0.0303, 0.2217, 0.9964], ["Ge", 0.2374, 0.9989, 0.0058], ["Si", 0.9643, 0.7277, 0.9811], ["Ge", 0.2007, 0.5275, 0.9912], ["Si", 0.5276, 0.2196, 0.0006], ["Ge", 0.7425, 0.0, 0.0115], ["Si", 0.5279, 0.7184, 0.9944], ["Ge", 0.7321, 0.5039, 0.0096], ["O", 0.5278, 0.4304, 0.7894], ["Mg", 0.126, 0.8211, 0.9043], ["O", 0.2016, 0.5034, 0.8571], ["Mg", 0.8537, 0.4626, 0.8401], ["O", 0.0288, 0.7611, 0.851], ["O", 0.4382, 0.1117, 0.6299], ["Mg", 0.1509, 0.6007, 0.5069], ["Mg", 0.1505, 0.3956, 0.8099], ["Mg", 0.708, 0.2429, 0.843], ["Mg", 0.3777, 0.0705, 0.6937], ["Mg", 0.6652, 0.9113, 0.5478], ["O", 0.4715, 0.2996, 0.5373], ["O", 0.8077, 0.8675, 0.8802], ["O", 0.0084, 0.8468, 0.7304], ["O", 0.1925, 0.6733, 0.7682], ["Mg", 0.3117, 0.2973, 0.6568], ["O", 0.9622, 0.2669, 0.6456], ["O", 0.6152, 0.6415, 0.6462], ["O", 0.6459, 0.0888, 0.555], ["Mg", 0.1927, 0.7253, 0.6327], ["O", 0.7639, 0.5259, 0.7395], ["O", 0.4627, 0.3814, 0.6358], ["O", 0.4175, 0.6136, 0.8384], ["O", 0.7307, 0.5979, 0.8343], ["Mg", 0.0539, 0.2263, 0.5928], ["O", 0.8217, 0.0356, 0.7178], ["Mg", 0.9182, 0.4278, 0.7532], ["O", 0.295, 0.8863, 0.6137], ["Mg", 0.915, 0.9638, 0.9213], ["Mg", 0.8739, 0.3574, 0.5106], ["O", 0.0034, 0.5499, 0.7109], ["O", 0.1575, 0.9811, 0.8028], ["Mg", 0.4082, 0.5692, 0.7805], ["O", 0.9049, 0.2457, 0.5574], ["O", 0.7703, 0.9623, 0.958], ["O", 0.5493, 0.983, 0.719], ["Mg", 0.4316, 0.7831, 0.5864], ["O", 0.8088, 0.494, 0.5372], ["Mg", 0.5598, 0.2779, 0.6771], ["O", 0.2208, 0.1282, 0.6641], ["O", 0.5098, 0.8284, 0.5307], ["O", 0.7897, 0.7184, 0.5881], ["Mg", 0.1168, 0.3741, 0.9056], ["O", 0.6257, 0.1077, 0.9935], ["O", 0.8746, 0.3696, 0.4452], ["Mg", 0.2001, 0.084, 0.9212], ["O", 0.3277, 0.0704, 0.5509], ["Mg", 0.4032, 0.3077, 0.766], ["Mg", 0.4419, 0.4725, 0.526], ["O", 0.0537, 0.6032, 0.9717], ["O", 0.8867, 0.031, 0.8108], ["Mg", 0.6788, 0.3801, 0.7635], ["O", 0.4793, 0.5145, 0.9069], ["O", 0.3144, 0.9085, 0.7249], ["Mg", 0.9683, 0.8744, 0.506], ["O", 0.1935, 0.226, 0.8832], ["O", 0.6085, 0.5944, 0.9867], ["Mg", 0.5787, 0.5059, 0.8498], ["O", 0.8127, 0.7728, 0.7797], ["O", 0.8489, 0.9426, 0.5439], ["Mg", 0.4781, 0.5506, 0.62], ["Mg", 0.1674, 0.8567, 0.7562], ["Mg", 0.582, 0.6736, 0.5095], ["O", 0.1333, 0.1197, 0.9822], ["O", 0.7699, 0.431, 0.9599], ["O", 0.8088, 0.7395, 0.6836], ["O", 0.2359, 0.22, 0.4785], ["O", 0.8417, 0.6924, 0.9517], ["O", 0.0095, 0.7161, 0.5306], ["Mg", 0.8448, 0.7393, 0.8408], ["Mg", 0.9259, 0.8921, 0.6786], ["O", 0.5138, 0.0535, 0.4729], ["O", 0.0122, 0.0271, 0.4778], ["Mg", 0.9737, 0.6841, 0.5902], ["O", 0.096, 0.0544, 0.5923], ["O", 0.4617, 0.906, 0.8014], ["Mg", 0.6841, 0.6511, 0.7769], ["O", 0.1747, 0.3972, 0.6842], ["Mg", 0.2878, 0.2733, 0.5336], ["Mg", 0.108, 0.6324, 0.8219], ["Mg", 0.6009, 0.4142, 0.9327], ["O", 0.5817, 0.875, 0.6105], ["O", 0.0114, 0.5221, 0.4765], ["Mg", 0.8187, 0.1114, 0.5298], ["Mg", 0.2282, 0.4867, 0.5902], ["Mg", 0.7435, 0.5613, 0.6805], ["Nb", 0.3331, 0.5814, 0.8884], ["O", 0.7395, 0.7149, 0.4798], ["O", 0.3335, 0.6389, 0.6038], ["Mg", 0.8348, 0.2001, 0.6938], ["O", 0.7427, 0.2205, 0.4822], ["O", 0.566, 0.9867, 0.8898], ["Mg", 0.8763, 0.9298, 0.7617], ["Nb", 0.2677, 0.0503, 0.6059], ["Mg", 0.0904, 0.2359, 0.6902], ["Mg", 0.9124, 0.6935, 0.7353], ["Mg", 0.8791, 0.62, 0.5053], ["Mg", 0.9511, 0.9483, 0.5951], ["O", 0.2903, 0.7404, 0.9037], ["Mg", 0.5743, 0.1835, 0.5081], ["O", 0.8158, 0.4745, 0.6334], ["O", 0.0701, 0.9936, 0.8919], ["O", 0.5123, 0.5477, 0.4748], ["O", 0.523, 0.2643, 0.9523], ["O", 0.1045, 0.2287, 0.8068], ["O", 0.2951, 0.9646, 0.9553], ["Mg", 0.9399, 0.1907, 0.7878], ["O", 0.2373, 0.4813, 0.939], ["O", 0.2759, 0.446, 0.7638], ["Mg", 0.4805, 0.049, 0.8386], ["O", 0.5323, 0.7912, 0.9501], ["O", 0.3703, 0.8939, 0.4466], ["O", 0.9635, 0.2666, 0.7314], ["O", 0.2516, 0.6457, 0.6867], ["O", 0.2231, 0.2924, 0.5942], ["Mg", 0.4155, 0.9, 0.914], ["Nb", 0.7151, 0.7863, 0.6345], ["O", 0.0832, 0.564, 0.6124], ["O", 0.3747, 0.3823, 0.4418], ["O", 0.0057, 0.5019, 0.7995], ["Mg", 0.0158, 0.9388, 0.838], ["O", 0.5538, 0.5736, 0.5623], ["Nb", 0.1781, 0.5458, 0.7222], ["Mg", 0.9986, 0.4589, 0.6523], ["O", 0.7994, 0.9471, 0.6337], ["Nb", 0.4639, 0.8617, 0.7481], ["O", 0.6725, 0.2237, 0.6309], ["O", 0.5178, 0.6949, 0.7522], ["Mg", 0.7096, 0.8116, 0.9289], ["Nb", 0.2234, 0.1199, 0.8337], ["O", 0.231, 0.7266, 0.4766], ["Mg", 0.5124, 0.2523, 0.5945], ["Mg", 0.9066, 0.5322, 0.9379], ["O", 0.0183, 0.8404, 0.9539], ["Mg", 0.6428, 0.0945, 0.9299], ["O", 0.0239, 0.8172, 0.6286], ["O", 0.32, 0.0205, 0.872], ["O", 0.6342, 0.1098, 0.8108], ["O", 0.2621, 0.4735, 0.5306], ["Mg", 0.3998, 0.9562, 0.5089], ["Mg", 0.8176, 0.3066, 0.6095], ["Mg", 0.842, 0.3038, 0.9162], ["O", 0.3632, 0.1782, 0.8069], ["O", 0.4121, 0.2401, 0.7098], ["O", 0.7783, 0.1486, 0.8927], ["O", 0.6802, 0.257, 0.7208], ["Mg", 0.7203, 0.5486, 0.5844], ["O", 0.8143, 0.3254, 0.8009], ["O", 0.9497, 0.4345, 0.8905], ["Mg", 0.6329, 0.0523, 0.6189], ["Mg", 0.6666, 0.0943, 0.7486], ["Mg", 0.7369, 0.0066, 0.8514], ["O", 0.9902, 0.2827, 0.9526], ["O", 0.8826, 0.8678, 0.4447], ["O", 0.6863, 0.3822, 0.8787]]}, "definitions": "The barrier for holes is the channel's valence edge less the insulator's, and that for electrons is the insulator's conduction edge less the channel's. By our own rule, the glass's valence edge passes over one filled level for every 20 anions, which in oxides usually puts it 0.2 to 0.7 eV under the highest, and with nitrogen can put it further. Its conduction edge passes over up to as many empty levels that are spread over fewer than ten atoms.", "run_times": ["r²SCAN and HSE06 on the channel's crystal in our DFT code (8 atoms): 120 s on 16 vCPUs (Intel Xeon).", "melt, quench and vibrations of the glass with PET-MAD, 6 runs (125 atoms): 2,268 to 2,381 s each on 4 vCPUs (AMD EPYC).", "r²SCAN relaxation of the glass in our DFT code, 6 runs (125 atoms): 158 to 848 s each on 16 vCPUs (Intel Xeon).", "levels of the glass in our DFT code, once with HSE06 and twice with dielectric-dependent PBE0, 6 runs (125 atoms): 310 to 612 s each on 16 vCPUs (AMD EPYC, Intel Xeon).", "melt and quench of the insulator on the channel with PET-MAD, 10 runs (243 atoms): 955 to 2,153 s each on 16 vCPUs (AMD EPYC, Intel Xeon).", "r²SCAN relaxation of the stack in our DFT code, 10 runs (243 atoms): 120 to 474 s each on 16 vCPUs (AMD EPYC, Intel Xeon)."]}